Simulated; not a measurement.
{"formula": "ZrSe2I2", "space_group": "C2/m", "property": "band gap", "method": {"name": "HSE06, without phonons or spin–orbit coupling, but for the values that name the coupling", "program": "dft", "known_error": "In our tests on 150 semiconductors to which it gave 1 to 4 eV, HSE06 missed the measured gap by 0.3 eV on average, and was up to about 1 eV too narrow in ionic ones."}, "notes": ["HSE06's band edges were sought on its k-mesh, at points where the ground state's bands lie at or near their edges, and where its own levels pointed to a narrower gap. So a place that symmetry doesn't fix is usually taken from those bands, and is only rough.", "The change that spin–orbit coupling makes to the gap is from HSE06 made self-consistent with it.", "In our tests on 16 gaps under 4 eV, HSE06 with the coupling was 0.2 eV narrower than measured on average, and it can be 1 eV narrower in an ionic crystal.", "Coordinates of k are in the reciprocal axes of the conventional cell."], "structure": {"cell": {"a": 7.294, "b": 12.768, "c": 7.494, "beta": 110.71}, "sites": [["Zr", "4g", 0, 0.1361, 0], ["Se", "4i", 0.1232, 0, 0.307], ["Se", "4i", 0.3096, 0, 0.1107], ["I", "8j", 0.237, 0.2043, 0.7556]], "relaxed_in": "r²SCAN+rVV10", "starting_structure": "a calculated one, made by putting other elements into a structure from the Materials Project or the Crystallography Open Database and relaxing it with the learned potential PET-OMat"}, "values": {"band_gap_eV": 1.91, "gap_type": "indirect", "valence_top_at": "near k = (0.37, 0, −0.44)", "conduction_bottom_at": "near k = (0.5, 0, −0.62)", "least_direct_gap_eV": 1.94, "least_direct_gap_at": "near k = (0.43, 0, −0.56)", "band_gap_with_spin_orbit_eV": 1.75, "least_direct_gap_with_spin_orbit_eV": 1.81}, "ground_state": {"method": "r²SCAN+rVV10", "program": "dft", "energy_above_hull_meV_per_atom": 0, "band_gap_eV": 1.37, "band_gap_with_spin_orbit_eV": 1.24, "magnetic_order": "none"}, "notes_on_the_results": {"notes": ["At their nearest, the two edges' k-points lie 0.17 Å⁻¹ apart."]}, "run_times": {"this_property": ["HSE06 single point with band energies, 2 runs (10 atoms): 20 s (18 k-points, bands at 4 k-points) and 36 s (60 k-points, bands at 7 k-points) on 16 vCPUs (AMD EPYC).", "HSE06+SOC single point with band energies (10 atoms, 18 k-points, bands at 4 k-points): 55 s on 32 vCPUs (AMD EPYC).", "Together these used 44 vCPU-minutes."]}}